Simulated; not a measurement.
{"formula": "Cs2FeCl5", "space_group": "P2_1/c", "property": "Mössbauer parameters", "of": {"nucleus": "57Fe"}, "method": {"name": "r²SCAN+rVV10", "program": "dft", "known_error": ""}, "notes": ["The parameters are for atoms at rest. Velocities are for the γ ray of 14.41 keV. They are calculated without the U, on the structure and in the magnetic order that r²SCAN+U+rVV10 gave. The splitting has the sign of eQVzz, for the excited level's tabulated quadrupole moment Q of +160 mb (Stone, IAEA, INDC(NDS)-0833, 2021).", "The isomer shift is against α-iron, at room temperature, from the density at the nucleus by a straight line that is fitted to the measured shifts of 37 sites. It puts iron(III) oxides about 0.1 mm/s too high, and high-spin iron(II) salts as much too low. A negative field opposes the moment. The field isn't given as a value for a crystal with a gap, or with O, S, F, Cl or Br, since in high-spin iron(III) salts the functional gives only about 55% of the measured one, and in high-spin iron(II) salts the orbital and dipolar parts, which are left out, can cancel most of it.", "The gradients are those of the magnetic state, whose order, uneven filling of the orbitals or slight distortion can give a site a gradient or an asymmetry that the structure's symmetry forbids.", "The remaining notes are on the crystal's structure and ground state.", "In our tests on five chlorides and bromides, the gap in r²SCAN with a U was up to 1.5 eV too narrow.", "r²SCAN+U+rVV10 can choose the wrong magnetic order, or give one to a crystal that really has none."], "caution": "The crystal's structure or ground state is in some doubt; see the notes after the results.", "values": {"sites": {"Fe": {"isomer_shift_mm_per_s": 0.3, "quadrupole_splitting_mm_per_s": -0.17, "Vzz_1e21_V_per_m2": -0.95, "asymmetry": 0.55, "Vzz_axis": "towards a neighbouring Cl", "contact_hyperfine_field_T": null, "spin_moment_in_atomic_sphere_μB": 3.79}}}, "structure": {"cell": {"a": 13.038, "b": 8.752, "c": 9.654, "beta": 102.62}, "sites": [["Cs", "4e", 0.0127, -0.0119, 0.2576], ["Cs", "4e", 0.3455, 0.1696, 0.0849], ["Fe", "4e", 0.3134, 0.6665, 0.0746], ["Cl", "4e", 0.0935, 0.2494, 1.026], ["Cl", "4e", 0.1774, 0.8205, 0.0298], ["Cl", "4e", 0.3111, -0.0174, 0.3889], ["Cl", "4e", 0.3043, -0.0227, 0.7591], ["Cl", "4e", 0.4616, 0.7, 0.6216]], "relaxed_in": "r²SCAN+U+rVV10 (U = 2.5 eV on Fe)", "starting_structure": "a calculated one from the Alexandria database"}, "ground_state": {"method": "r²SCAN+U+rVV10", "program": "dft", "energy_above_hull_meV_per_atom": 65, "magnetic_order": "antiferromagnetic"}, "notes_on_the_results": {"notes": ["At Fe the calculation gives a contact hyperfine field of −19.7 T.", "By Löwdin's projections, Fe's d orbitals hold 6.06 electrons, and dxy + dx²−y² − (dxz + dyz)/2 − dz² is −0.02, with z along the axis of Vzz. These counts move charge from anions to cations, so they compare only between sites with like neighbours, and to about 0.03 electron. A positive imbalance makes Vzz more positive, but uneven p orbitals, which aren't counted, often outweigh it.", "The remaining notes are on the crystal's structure and ground state.", "The crystal's relaxation moved far from the starting structure."]}, "run_times": {"this_property": ["r²SCAN+rVV10 single point, 2 runs (32 atoms, spin-polarised): 21 s (12 k-points) and 80 s (36 k-points) on 16 vCPUs (Intel Xeon).", "r²SCAN+rVV10 single point with electric field gradients (32 atoms, 36 k-points, spin-polarised): 1.9 min on 16 vCPUs (Intel Xeon).", "r²SCAN+rVV10 single point (32 atoms, 36 k-points, spin-polarised): 2.6 min on 16 vCPUs (Intel Xeon).", "Together these used 1.7 vCPU-hours."]}}